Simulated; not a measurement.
{"formula": "Ga7AlP8", "space_group": "F-43m", "property": "point defect", "of": {"defect": "interstitial H"}, "method": {"name": "DD-RSH-CAM supercell at one k-point, with the atoms held where r²SCAN left them after a search in PBEsol, and corrected for its size", "program": "VASP 6.6.1, with our DFT code for the band gap and the permittivities, and pydefect 0.10.1 for the correction", "known_error": "Hydrogen's levels were 0.13 eV from measured ones on average in eight semiconductors."}, "notes": ["VASP then ran DD-RSH-CAM on four of the defect's structures and on the perfect cell, with the atoms held. Those are the states that were stable in r²SCAN or might become so, and the hybrid hasn't tested any other charge. The valence-band top is the perfect cell's highest level, moved by r²SCAN's step from its k-point to the true top, and the gap of 2.3 eV is DD-RSH-CAM's by our DFT code. DD-RSH-CAM's share of exact exchange falls from 100% at short range to 11% at long range, which is the inverse of the crystal's electronic permittivity, and is half way between at 0.4 Å.", "Only its likeliest places were calculated, so a lower one may have been missed. Only the nearest neighbours are listed, so longer bonds may be left out.", "The remaining notes are on the crystal's structure and ground state.", "The gap in r²SCAN is typically 20 to 30% too narrow, by our tests."], "structure": {"cell": {"a": 10.912}, "sites": [["Ga", "4a", 0, 0, 0], ["Ga", "24g", 0.0001, 0.25, 0.25], ["Al", "4b", 0.5, 0.5, 0.5], ["P", "16e", 0.375, 0.375, 0.375], ["P", "16e", 0.875, 0.875, 0.875]], "relaxed_in": "r²SCAN", "starting_structure": "an ordered model of a disordered alloy, made by putting other elements into a structure from the Materials Project or the Crystallography Open Database and relaxing it with the learned potential PET-OMat"}, "values": {"host_band_gap_eV": 2.33, "stable_charges": [1, -1], "transition_levels": [{"charges": "+1/-1", "above_valence_band_eV": 1.26, "below_conduction_band_eV": 1.07}]}, "ground_state": {"method": "r²SCAN", "program": "our DFT code", "energy_above_hull_meV_per_atom": 2, "magnetic_order": "none"}, "notes_on_the_results": {"notes": ["Charges from +1 to −1 were calculated, in a supercell of 64 atoms whose images lie 10.9 Å apart. There, at one mean-value k-point, away from Γ, VASP relaxed 13 defect structures with PBEsol, and then, with r²SCAN, the best at each charge that the defect held. A relaxation stops, often at its first step in the second functional, once it is predicted to gain under 4 meV more in the first or 8 meV in the second, and that gain is counted. One that runs out of steps may have up to 50 meV left. The size correction (after Kumagai and Oba) uses a static permittivity of 11.2.", "As the Fermi level rises through the gap, the defect's charge goes from +1 to −1. (+1/−1) lies 1.26 eV above the valence-band top and 1.07 eV below the conduction-band bottom. It takes more than one electron at once (negative U), and there the charge 0 lies 0.56 eV higher.", "Counting from the valence-band top, the study from r²SCAN's energies, in HSE06's gap of 2.3 eV, has (+1/−1) at 1.21 eV. That puts (+1/−1) 1.06 eV below HSE06's conduction-band bottom.", "At a charge of +1, it has 1 P at 1.40 Å. At a charge of −1, it has 1 Al at 1.72 Å."]}, "run_times": {"this_property": ["Our DFT code, r²SCAN DFPT permittivity and Born charges with their ground state (16 atoms, 4×4×4 k-mesh, 4×4×4 k-mesh for the density and further k-points of its own for the field's response): 19 s on 16 vCPUs (AMD EPYC).", "Our DFT code, RPA@r²SCAN dielectric matrix at one q-point with its ground state (16 atoms, 1 k-point, 1,355 empty bands, 150 eV screening cutoff): 18 s on 16 vCPUs (AMD EPYC).", "Our DFT code, DD-RSH-CAM single point (16 atoms, 3×3×3 k-mesh): 26 s on 16 vCPUs (AMD EPYC).", "Our DFT code, DD-RSH-CAM's screened stand-in single point with band energies (16 atoms, 3×3×3 k-mesh, bands at 2 k-points): 34 s on 16 vCPUs (AMD EPYC).", "Our DFT code, r²SCAN single point (16 atoms, 3×3×3 k-mesh): 6 s on 4 vCPUs (AMD EPYC).", "Our DFT code, HSE06 single point with band energies (16 atoms, 3×3×3 k-mesh, bands at 2 k-points): 29 s on 16 vCPUs (AMD EPYC).", "Our DFT code, r²SCAN single point with band energies (16 atoms, 4×4×4 k-mesh, bands at 4 k-points): 12 s on 4 vCPUs (AMD EPYC).", "Our DFT code, r²SCAN DFPT Γ-point phonons, permittivity and Born charges with their ground state (16 atoms, 4×4×4 k-mesh, 4×4×4 k-mesh for the density and further k-points of its own for the field's response): 49 s on 16 vCPUs (AMD EPYC).", "pydefect, finite-size charge corrections, 19 runs: 2 to 3 s each on 4 vCPUs, summing to 39 s.", "Its runs, timed or not, include those on the perfect crystal, and the semilocal search for the defect's structures."]}}